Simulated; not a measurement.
{"formula": "La6AuZn2", "space_group": "Fmmm", "property": "magnetic ground state among collinear orders", "method": {"name": "r²SCAN", "program": "dft", "known_error": "On metals with no moment on V to Ni or in an f shell in our tests, it told rightly whether a magnet has a net moment or is an antiferromagnet in 4 of 7, gave moments to 7 of 18 that have no magnetic order, and made weak magnets' moments several times too large. Its competing phases and elements may have used any of our builds. Put on one zero, their energies agreed within 0.13 meV per atom in nine of ten, but about one magnetic run in fifty ended in another state."}, "notes": ["The moments are spins alone, and a site's is that within a sphere whose radius is about 0.4 of its atom's shortest bond.", "A label such as La1 counts that element's sites, in the structure's order.", "The values with spin–orbit coupling rest on a further run, with no atom moved and the spins started along c. All the others leave it out.", "r²SCAN can give a metal moments that are too large, or that the real one lacks, and can choose the wrong order."], "caution": "Some of these results are doubtful; see the notes after them.", "values": {"magnetic_order": "ferromagnetic", "kind_of_order_is_decided_in_this_method": false, "net_moment_μB_per_formula_unit": 3.33, "magnetisation_T": 0.14, "site_moments_μB": {"La1": 0.24, "La2": 0.23, "Zn": -0.07}, "spin_polarisation_at_fermi_level_percent": -3, "with_spin_orbit": {"sizes_of_spin_moments_μB": {"La": 0.25}, "net_spin_moment_μB_per_formula_unit": 3.6}, "without_it_on_the_same_k_points": {"sizes_of_spin_moments_μB": {"La": 0.25}, "net_spin_moment_μB_per_formula_unit": 3.62}, "list_of_orders": [{"order": "parallel spins", "energy_meV_per_magnetic_atom": 0}, {"order": "parallel spins (0.3 μB on only 1/3 of the La)", "energy_meV_per_magnetic_atom": 4.8}, {"order": "spins opposed in all of the La1–La1 pairs at 3.52 Å (0.3 μB on only 1/3 of the La)", "energy_meV_per_magnetic_atom": 8.0}]}, "structure": {"cell": {"a": 5.408, "b": 12.645, "c": 16.215}, "sites": [["La", "8h", 0, 0.3609, 0], ["La", "16m", 0, 0.1422, 0.1653], ["Au", "4a", 0, 0, 0], ["Zn", "8i", 0, 0, 0.328]], "relaxed_in": "r²SCAN", "starting_structure": "a calculated one from the Alexandria database"}, "ground_state": {"method": "r²SCAN", "program": "dft", "energy_above_hull_meV_per_atom": 28}, "notes_on_the_results": {"notes": ["By their coarse meshes of k-points, the list's energies can be several meV off.", "The polarisation is averaged over about 0.1 eV, and is negative since it favours the minority spin.", "The magnetic order is undecided, since the lowest states are too close to rank with confidence. One of them has a net moment of 1.5 μB per formula unit, and the values are for another.", "This is the lowest state found from 20 collinear starts. The list's distances and energies, per La, are from rougher runs with fewer k-points, on the structure relaxed from parallel spins. With the two compared states relaxed and with the full k-points, the best other state lies 6.6 meV per La higher. The list leaves out further states, from +13.9 up."]}}